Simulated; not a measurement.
{"formula": "Y2NiRh3", "space_group": "R-3m", "property": "electric field gradients and quadrupole couplings", "method": {"name": "r²SCAN", "program": "our DFT code", "known_error": "In our tests on 74 crystals, 83 quadrupole couplings of various elements lay typically 10% from the measured ones, and within 25% four times in five, though small ones can be far off."}, "notes": ["The gradients are for atoms at rest. Vzz is the tensor's principal value of largest size. A coupling is the size of eQVzz/h, for the isotope's tabulated quadrupole moment Q (Stone, IAEA, INDC(NDS)-0833, 2021).", "The gradient at Ni is less sure than the known error says. In our repeats of gradients over 0.3 × 10²¹ V/m² that passed our other checks, our DFT code's and VASP's sizes differed by over a quarter at 17 of 48 sites of Ni and 12 of 44 of Ir, against 4% of all others."], "caution": "Some of these results are doubtful; see the notes after them.", "structure": {"cell": {"a": 5.347, "c": 12.296}, "sites": [["Y", "6c", 0, 0, 0.3725], ["Ni", "3a", 0, 0, 0], ["Rh", "9d", 0.5, 0, 0.5]], "relaxed_in": "r²SCAN", "starting_structure": "a guess, made by putting other elements into another crystal's structure, and relaxing or resizing it with learned potentials"}, "values": {"sites": {"Y": {"Vzz_1e21_V_per_m2": 0.05, "asymmetry": 0.0}, "Ni": {"Vzz_1e21_V_per_m2": -1.13, "asymmetry": 0.0, "Vzz_axis": "along c", "isotope": "61Ni", "quadrupole_coupling_size_MHz": 4.43, "highest_NQR_line_MHz": 2.21}, "Rh": {"Vzz_1e21_V_per_m2": -7.26, "asymmetry": 0.54}}}, "ground_state": {"method": "r²SCAN", "program": "our DFT code", "energy_above_hull_meV_per_atom": 3, "magnetic_order": "none"}, "notes_on_the_results": {"notes": ["By Löwdin's projections, Ni's d orbitals hold 8.79 electrons, and dxy + dx²−y² − (dxz + dyz)/2 − dz² is +0.12, with z along the axis of Vzz. These counts move charge from anions to cations, so they compare only between sites with like neighbours, and to about 0.03 electron. A positive imbalance makes Vzz more positive, but uneven p orbitals, which aren't counted, often outweigh it.", "At Y and Rh, a coarser mesh of k-points may change the gradient by up to a quarter, or by 0.04 × 10²¹ V/m² where it is small."]}, "run_times": {"this_property": ["Our DFT code, r²SCAN single point with electric field gradients (6 atoms, 16×16×16 k-mesh): 13 s on 16 vCPUs (AMD EPYC).", "Our DFT code, r²SCAN single point with electric field gradients (6 atoms, 13×13×13 k-mesh): 28 s on 4 vCPUs (AMD EPYC).", "Our DFT code, r²SCAN single point (6 atoms, 1,024 k-points): 20 s on 4 vCPUs (AMD EPYC).", "Together these used 6.7 vCPU-minutes."]}}